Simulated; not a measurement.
{"formula": "NaLiSnO3", "space_group": "C2/m", "property": "Bader charges", "method": {"name": "r²SCAN, with Bader's analysis of the density", "program": "our DFT code", "known_error": "In our tests on over 100 crystals, our DFT code's and VASP's mean charges of an element differed by 0.01 e in the median, and by about 0.3 e at most, in perchlorates, where our DFT code's match a calculation with all the electrons."}, "notes": ["A Bader charge is not an oxidation state: in a salt it's usually smaller, and in an alloy it also counts how the atoms share the space.", "Our own script averages the atoms' charges, and gives any maximum of the density on a bond between two like atoms of a non-metal or metalloid to those atoms.", "The values leave out spin–orbit coupling.", "The remaining notes are on the crystal's structure and ground state.", "The gap in r²SCAN is typically 20 to 30% too narrow, by our tests."], "values": {"mean_charges_e": {"Na": 0.87, "Li": 0.91, "Sn": 2.49, "O": -1.42}, "mean_basin_volumes_Å3": {"Na": 7.5, "Li": 3.3, "Sn": 10.0, "O": 15.1}}, "structure": {"cell": {"a": 5.429, "b": 9.311, "c": 5.5, "beta": 107.66}, "sites": [["Na", "4g", 0, 0.3438, 0], ["Li", "2a", 0, 0, 0], ["Li", "2d", 0, 0.5, 0.5], ["Sn", "4h", 0, 0.1671, 0.5], ["O", "4i", 0.1994, 0, 0.7295], ["O", "8j", 0.2425, 0.3269, 0.7118]], "relaxed_in": "r²SCAN", "starting_structure": "a calculated one from the Open Quantum Materials Database"}, "ground_state": {"method": "r²SCAN", "program": "our DFT code", "energy_above_hull_meV_per_atom": 8, "magnetic_order": "none"}, "run_times": {"this_property": ["Our DFT code, r²SCAN single point with Bader charges (12 atoms, 288 k-points): 8 s on 4 vCPUs (AMD EPYC)."]}}